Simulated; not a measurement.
{"formula": "BaSr2Mn2Si4O14", "space_group": "C2", "property": "magnetic ordering temperature, exchange couplings and magnons", "method": {"name": "r²SCAN+U (U = 1.7 eV on Mn) fit to collinear orders' energies, with a classical Monte Carlo", "program": "The DFT code and UppASD 6.0.2", "known_error": "On oxides and fluorides with a U it was mostly too low, and came within a quarter of the measured ordering temperature for 7 of 9 in our first test but only 1 of 11 in a second, where it gave 0.1 to 2 times the measured one, and it was far too high for a ferromagnetic iodide."}, "notes": ["These values belong to the calculated collinear order, which may well not be the real one, and another order would have others.", "The couplings are from the energies of collinear orders, with the relaxed crystal held. 13 runs were made, in cells of up to 46 atoms. The k-meshes have 18 to 36 points.", "The Curie–Weiss temperature is much rougher than an ordering temperature, and can have the wrong sign where couplings compete.", "A coupling's neighbours are the number of such pairs that an atom of its first site has, on average.", "With the same couplings, quantum spins S would have mean-field and Curie–Weiss temperatures (S + 1)/S times as large as these classical ones.", "With a U the couplings and magnons may still be too strong. Classical spins order too low, which can hide that in the temperature.", "An element's sites are numbered as they come in the structure.", "The remaining notes are on the crystal's structure and ground state.", "In our tests on oxides, the gap in r²SCAN with a U missed measured ones by 0.5 eV on average, and was about as often too wide as too narrow.", "r²SCAN+U can choose the wrong magnetic order, or give one to a crystal that really has none."], "caution": "Some of these results are doubtful; see the notes after them.", "structure": {"cell": {"a": 14.664, "b": 7.789, "c": 5.165, "beta": 93.34}, "sites": [["Ba", "2a", 0, 0.0032, 0], ["Sr", "4c", 0.2039, 0.3246, 0.9814], ["Mn", "2a", 0, 0.53, 0], ["Mn", "2b", 0, 0.3365, 0.5], ["Si", "4c", 0.1309, 0.6532, 0.462], ["Si", "4c", 0.1742, 0.0303, 0.5142], ["O", "4c", 0.0599, 0.3533, 0.193], ["O", "4c", 0.0621, 0.7055, 0.221], ["O", "4c", 0.0966, 0.146, 0.6347], ["O", "4c", 0.099, 0.5141, 0.6688], ["O", "4c", 0.1623, 0.8306, 0.6237], ["O", "4c", 0.184, 0.0348, 0.2089], ["O", "4c", 0.2272, 0.5887, 0.33]], "relaxed_in": "r²SCAN+U (U = 1.7 eV on Mn)", "starting_structure": "a measured one from the Crystallography Open Database"}, "values": {"curie_temperature_K": null, "mean_field_temperature_K": 119, "curie_weiss_temperature_K": 119, "model_keeps_the_order": true, "magnon_bandwidth_meV": 32, "mean_spins_with_what_they_induce_μB": {"Mn1": 4.0, "Mn2": 4.0}, "chief_couplings": [{"pair": "Mn1–Mn2", "distance_Å": 2.99, "neighbours": 2, "J_meV": 16.2}, {"pair": "Mn1–Mn1", "distance_Å": 5.17, "neighbours": 2, "J_meV": -1.1}, {"pair": "Mn2–Mn2", "distance_Å": 5.17, "neighbours": 2, "J_meV": -0.5}]}, "ground_state": {"method": "r²SCAN+U", "program": "dft", "energy_above_hull_meV_per_atom": 0, "magnetic_order": "ferromagnetic", "kind_of_order_is_decided_in_this_method": false}, "notes_on_the_results": {"notes": ["They are fitted to E = −Σ J e·e over pairs of unit vectors, so a positive J favours parallel spins. There are 5 couplings, out to 8.0 Å, which take in those of longer bonds. Of the couplings, 2 are too small to tell from none, and taken as none. The fit misses the energies by 0.02 meV per spin, where those energies span 32 meV per spin.", "All of one atom's couplings add up to: Mn1 +30.1, Mn2 +31.4 meV.", "In the model this order is stable against every small turn, so no spiral, canting or other order lies lower.", "In a classical Monte Carlo (UppASD) it orders at 3.6 K, against 119 K in mean field. Its couplings of over a twentieth of the strongest join the spins only into chains. The Monte Carlo's figure then rests on what little holds the order together, and on the shape of the sample that was simulated, so it isn't given as a value. Whether and where the real crystal orders would also depend on quantum fluctuations and on the anisotropy, which is left out.", "The magnons are from linear spin-wave theory without anisotropy, and some spins twist almost freely, at least in one direction, so no stiffness is given for the long waves.", "The remaining notes are on the crystal's structure and ground state.", "The magnetic order is undecided, since the lowest states are too close to rank with confidence."]}, "run_times": {"this_property": ["r²SCAN+U single point, 2 runs (23 atoms, 36 k-points, spin-polarised): 54 to 58 s each on 4 vCPUs (AMD EPYC).", "r²SCAN+U single point, 11 runs (46 atoms, spin-polarised): from 30 s (20 k-points) to 69 s (18 k-points) on 16 vCPUs, summing to 8.5 min.", "UppASD, classical Heisenberg Monte Carlo temperature scan with the model's ground state and spin waves (2 spins and 4 couplings per cell, supercells of some thousands of spins): 28 s on 16 vCPUs (AMD EPYC).", "Together these used 2.5 vCPU-hours."]}}